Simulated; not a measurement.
{"formula": "TiO2", "space_group": "Pbcn", "property": "point defect", "of": {"defect": "interstitial Li"}, "method": {"name": "HSE06 supercell at one k-point, with the atoms held where r²SCAN left them after a search in PBEsol, and corrected for its size", "program": "VASP 6.6.1, with our DFT code for the band gap and the permittivities, and pydefect 0.10.1 for the correction", "known_error": "This sort of defect wasn't checked systematically, but donors' levels deeper than 0.1 eV were 0.3 eV from measured ones on average, and anion vacancies' 0.5 eV."}, "notes": ["Charges from +1 to −1 were calculated, in a supercell of 96 atoms whose images lie 10.6 Å apart. There, at one mean-value k-point, away from Γ, VASP relaxed eight defect structures with PBEsol, and then, with r²SCAN, the best at each charge that the defect held. A relaxation stops, often at its first step in the second functional, once it is predicted to gain under 4 meV more in the first or 8 meV in the second, and that gain is counted. One that runs out of steps may have up to 50 meV left. The size correction (after Kumagai and Oba) uses a static permittivity of 31 to 88 by axis.", "Only its likeliest places were calculated, so a lower one may have been missed. Only the nearest neighbours are listed, so longer bonds may be left out.", "In such a compound of Ti, HSE06's gap may be too wide as well as too narrow, and the levels' depths err with it.", "The remaining notes are on the crystal's structure and ground state.", "A real form can lie above another if it is made at high pressure or temperature. DFT can also misrank two forms, as r²SCAN puts rutile above anatase, and hcp Co above bcc.", "In a wide-gap oxide of Ti, V, Nb, Ta, Mo or W, the gap in r²SCAN is typically 0 to 15% below the measured edge of absorption, by our tests."], "caution": "Some of these results are doubtful; see the notes after them.", "structure": {"cell": {"a": 4.545, "b": 5.513, "c": 4.894}, "sites": [["Ti", "4c", 0, 0.1757, 0.25], ["O", "8d", 0.2289, 0.1182, 0.5808]], "relaxed_in": "r²SCAN", "starting_structure": "a measured one from the Crystallography Open Database"}, "values": {"host_band_gap_eV": 4.19, "stable_charges": null, "transition_levels": [{"charges": "+1/0", "above_valence_band_eV": null, "below_conduction_band_eV": null}]}, "ground_state": {"method": "r²SCAN", "program": "our DFT code", "energy_above_hull_meV_per_atom": 8, "magnetic_order": "none"}, "notes_on_the_results": {"notes": ["VASP then ran HSE06 on three of the defect's structures and on the perfect cell, with the atoms held. Those are the states that were stable in r²SCAN or might become so, and the hybrid hasn't tested any other charge. The valence-band top is the perfect cell's highest level, moved by r²SCAN's step from its k-point to the true top, and the gap of 4.2 eV is HSE06's by our DFT code.", "The study in r²SCAN has these doubts. An electron traps itself beside it by 0.34 eV, and in the perfect crystal by 0.24 eV, so the defect hardly binds it, and the energy and levels at a charge of 0 aren't counted. The hybrid ran only on its structures, so a level beside a charge of 0 isn't settled here either.", "As the Fermi level rises through the gap, the defect's charge seems to go from +1 to 0. (+1/0) isn't settled, and came out 3.74 eV above the valence-band top and 0.45 eV below the conduction-band bottom. No negative state was found to be stable in the gap (but no starting structure put a second electron into the first one's distortion).", "Counting from the valence-band top, the study from r²SCAN's energies, in the same gap, has (+1/0) at 3.86 eV. That study's energy at a charge of 0 isn't plain r²SCAN's, whose self-interaction tends to spread a carrier. The trapped electron's energy is taken from its orbital, as calculated in the same structure without that carrier. Not all of that study's levels are settled.", "At a charge of +1, it has 6 O at 1.94 to 2.00 Å. At a charge of 0, with one unpaired electron and 66% of the atoms' spin on one Ti, it has 6 O at 1.93 to 2.01 Å.", "With self-interaction taken out, the study in r²SCAN traps an electron 0.34 eV from the conduction-band bottom, at a charge of 0. Methods can differ by half an eV or more on such a carrier, even on one structure.", "The remaining notes are on the crystal's structure and ground state.", "The crystal lies 8 meV per atom above another structure of this formula, a measured one (COD 7206075) in space group I4_1/amd."]}, "run_times": {"this_property": ["Our DFT code, r²SCAN single point (12 atoms, 72 k-points): 7 s on 4 vCPUs (AMD EPYC).", "Our DFT code, HSE06 single point with band energies (12 atoms, 54 k-points, bands at 4 k-points): 35 s on 16 vCPUs (AMD EPYC).", "Our DFT code, r²SCAN single point with band energies (12 atoms, 192 k-points, bands at 4 k-points): 8 s on 4 vCPUs (AMD EPYC).", "Our DFT code, r²SCAN DFPT Γ-point phonons, permittivity and Born charges with their ground state (12 atoms, 72 k-points, further k-points of its own for the field's response): 19 s on 16 vCPUs (AMD EPYC).", "pydefect, finite-size charge corrections, 16 runs: 2 to 4 s each on 4 vCPUs (AMD EPYC), summing to 50 s.", "Its runs, timed or not, include those on the perfect crystal, and the semilocal search for the defect's structures."]}}